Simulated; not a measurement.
{"material": "amorphous SiO₂/largely crystalline HfO₂ with an oxide layer of 75% Y and 25% Nb", "family": "dipole layers between amorphous silica and largely crystalline hafnia", "design": {"dopant": "Nb", "codopant": "Y", "share": 75}, "added_cations_1e14_per_cm2": {"Nb": 1.81, "Y": 5.44}, "method": "Learned potentials made this structure. NEP89 quenched the two films, and PET-MAD relaxed them, and then, with every mass set to 25 u, melted the middle of the stack at 5000 K, held it at 3200 K for 4.5 ps, cooled it to 1400 K in 9 ps and then to 100 K, and relaxed it. r²SCAN at 500 eV (PAW, Γ point, dipole correction) then relaxed it for up to 12 steps, towards 0.12 eV/Å. Atoms tagged 0 stayed where the potentials put them, and those tagged 2 moved as one body. The undoped stacks' and crystalline oxides' values were calculated beforehand in the DFT code, with the same PAW files. A threshold shift is the vacuum step of a blank, which is the same stack with a layer of HfO₂, less this stack's.", "check_against_measurements": "This method missed its check: for six elements, differences between mean shifts were 0.32 V off, where 0.25 was allowed and predicting no change gives 0.44. That supports a large change's direction, and not its size. The other quantities are unchecked. No measured shift was compared for Nb. Measured with Y alone, in other stacks: −0.14 V for 0.1 nm of its oxide, and −0.22 V for 0.7 nm (Zheng et al., IEEE Transactions on Electron Devices, 2022).", "limits": "There is no silicon channel, gate metal or fixed charge, and the layer was put at the interface by hand. The potentials have no explicit long-range electrostatics. PET-MAD's energies favour large dipoles more than r²SCAN's do, so it probably exaggerates differences between layers. The slab's free faces can set its gap. The melt's height is fixed by an assumed volume for each oxide, which the added thickness mostly repeats.", "note": "This is one small glass. Its step scatters from glass to glass by 0.6 to 1.2 V, depending on the layer, so only the mean of many is a prediction. A state's shares are as the DFT code divides it among the atoms, and another division would give other shares.", "zero_of_the_shifts": "The blank only adds HfO₂ to HfO₂, which should shift nothing, yet its vacuum step lies 0.26 ± 0.05 V from that of the stack with no layer, for an unknown cause. So the zero of these shifts is unsure by about that much, and those from the blank were mostly more negative than the measured ones.", "threshold_shift_of_all_cells_V": {"mean": -0.374, "standard_error": 0.071, "cells": 128, "mean_from_the_stack_with_no_layer": -0.109}, "r2SCAN": {"vacuum_step_hafnia_less_silica_eV": -0.608, "slab_gap_eV": 3.293, "highest_filled_state_shares": {"O": 0.94, "Si": 0.0, "Hf": 0.05, "Y": 0.0, "Nb": 0.0}, "lowest_empty_state_shares": {"O": 0.32, "Si": 0.0, "Hf": 0.04, "Y": 0.03, "Nb": 0.6}, "threshold_shift_V": -1.247, "largest_force_left_eV_per_angstrom": 0.168, "dopants": {"Nb": {"effective_coordination_number": 5.29, "oxygen_bond_angstrom": 1.948, "share_of_its_oxygens_on_Si": 0.3, "share_of_its_oxygens_on_Hf": 0.3}, "Y": {"effective_coordination_number": 5.06, "oxygen_bond_angstrom": 2.261, "share_of_its_oxygens_on_Si": 0.35, "share_of_its_oxygens_on_Hf": 0.58}}, "Si_O_Si_bridges": 43, "oxygens_on_one_Si": 10, "O_O_bonds": 0}, "structure_from_the_learned_potentials": {"cell_angstrom": [10.5, 10.5, 29.0], "elements": "O O O O O O O O O O Si O O Si O Si O Si Si Si O O Si O Si Si O O O O O O O O O Si Si Si Si O O O O Si Si Si Si O O O O O O Si O Si Si Si O Si Si O O O Si O O O O O O O Hf O O Hf O O O Hf Hf O Hf O Hf Hf Hf Hf O Hf O O Hf O O O Hf Hf Hf O O O O O O O O O O O O Hf Hf O Hf Hf O O O Hf O O Hf O O O O O Hf O O O O O O Hf O O Hf O O O O Hf Y O O O Y O O Y O O Y O O Nb O O Nb O O Y O Y", "tags": "0000001010011001100101110011100000010111111100110101001010111010101111111112112222111122112121221122222111122212112212111111212121221221221122221111111111111111111111", "positions_angstrom": [[5.554, 1.892, 6.063], [6.562, 4.452, 5.555], [10.26, 9.547, 7.5], [0.335, 1.472, 8.619], [4.855, 10.169, 7.428], [3.696, 0.195, 5.087], [8.238, 5.928, 12.053], [0.95, 10.071, 5.174], [1.793, 8.894, 12.247], [6.982, 8.707, 7.528], [5.445, 3.518, 6.357], [5.747, 3.452, 16.442], [5.034, 9.267, 13.131], [2.313, 3.588, 5.991], [0.058, 5.784, 7.766], [3.729, 7.116, 9.62], [2.224, 6.176, 11.969], [0.138, 5.9, 6.152], [1.889, 1.726, 8.223], [4.58, 4.486, 16.886], [4.656, 7.613, 8.333], [2.118, 7.15, 9.166], [1.52, 7.399, 12.866], [7.748, 3.619, 9.648], [2.177, 0.62, 5.547], [10.296, 10.442, 8.829], [6.442, 4.049, 11.82], [1.525, 1.077, 11.789], [8.687, 2.672, 12.128], [8.821, 9.131, 5.47], [3.919, 3.954, 5.899], [5.776, 3.847, 7.947], [0.394, 7.495, 5.802], [2.238, 0.575, 7.155], [6.264, 9.827, 5.287], [5.534, 8.362, 11.919], [7.304, 8.705, 5.915], [2.844, 1.837, 11.174], [0.822, 6.068, 9.192], [0.044, 4.666, 12.461], [8.72, 10.394, 9.504], [6.544, 5.865, 9.884], [4.36, 8.096, 10.804], [2.607, 4.926, 10.962], [7.601, 5.665, 5.997], [6.919, 4.729, 8.751], [7.326, 10.348, 10.36], [5.924, 6.759, 12.361], [7.612, 5.646, 7.62], [3.906, 5.578, 10.168], [9.173, 5.46, 5.551], [9.917, 10.127, 12.416], [2.057, 3.175, 7.538], [10.387, 9.056, 5.958], [0.688, 9.795, 10.024], [5.102, 0.3, 5.943], [6.75, 5.621, 11.466], [5.566, 8.991, 8.293], [1.484, 4.718, 9.804], [0.817, 10.086, 11.642], [7.498, 2.874, 11.123], [7.103, 7.134, 5.46], [4.55, 5.584, 15.66], [1.957, 2.213, 5.124], [9.869, 5.964, 11.847], [1.336, 4.87, 5.641], [6.015, 9.782, 9.6], [10.36, 7.247, 12.758], [4.138, 1.087, 11.799], [10.158, 6.414, 10.285], [2.814, 1.677, 9.55], [6.929, 1.351, 10.841], [6.608, 1.335, 19.576], [1.271, 9.893, 19.781], [0.253, 4.472, 18.542], [1.379, 7.225, 22.381], [10.105, 7.203, 17.968], [8.328, 5.06, 18.858], [8.379, 5.86, 23.857], [10.129, 4.56, 23.486], [4.882, 1.976, 22.384], [4.882, 5.857, 23.853], [10.009, 6.066, 19.634], [8.503, 1.944, 20.258], [1.804, 3.052, 18.741], [1.233, 8.714, 18.116], [6.627, 9.809, 23.483], [6.632, 4.564, 23.484], [2.823, 4.468, 19.631], [6.816, 8.627, 19.863], [6.628, 8.337, 22.091], [0.323, 1.683, 18.007], [1.378, 1.975, 22.385], [2.358, 6.833, 17.693], [1.378, 8.665, 23.906], [8.377, 0.607, 23.86], [9.945, 0.474, 16.414], [10.041, 0.619, 19.68], [10.127, 9.811, 23.484], [3.13, 3.086, 22.099], [10.13, 3.087, 22.098], [8.376, 8.666, 23.903], [4.883, 3.417, 23.91], [1.342, 7.002, 20.16], [3.092, 1.47, 18.209], [5.104, 7.022, 20.21], [8.168, 5.846, 16.402], [4.876, 0.607, 23.856], [10.129, 8.336, 22.094], [3.129, 8.338, 22.094], [3.275, 9.124, 18.467], [8.379, 7.225, 22.378], [3.21, 6.319, 19.487], [1.356, 9.972, 16.599], [4.878, 7.225, 22.379], [3.13, 4.56, 23.486], [1.4, 1.891, 20.308], [1.38, 5.856, 23.854], [8.026, 10.098, 19.843], [6.517, 5.163, 19.678], [6.059, 1.585, 14.21], [6.362, 3.338, 19.364], [8.48, 7.82, 16.743], [6.835, 8.251, 17.862], [8.38, 3.418, 23.91], [4.143, 10.388, 15.472], [10.126, 5.808, 21.898], [0.199, 4.489, 15.706], [8.379, 1.974, 22.385], [4.749, 1.669, 20.358], [1.379, 3.414, 23.913], [3.122, 0.559, 21.899], [8.002, 3.637, 15.028], [3.129, 5.81, 21.899], [10.125, 0.558, 21.9], [3.255, 0.264, 19.784], [4.879, 8.665, 23.907], [6.626, 0.559, 21.899], [9.253, 4.23, 17.022], [5.352, 9.973, 19.474], [1.376, 0.606, 23.858], [6.631, 5.809, 21.896], [6.632, 3.087, 22.096], [3.128, 9.812, 23.484], [6.676, 5.694, 14.824], [9.545, 9.031, 15.587], [2.89, 3.446, 11.558], [7.282, 7.778, 14.997], [9.939, 3.094, 13.776], [8.597, 2.294, 17.082], [7.092, 9.152, 11.62], [8.454, 9.338, 13.714], [1.984, 7.189, 14.366], [8.239, 0.674, 15.114], [5.064, 9.55, 17.233], [9.759, 9.774, 18.118], [4.98, 5.361, 18.243], [4.527, 0.691, 13.68], [3.236, 1.895, 14.123], [6.364, 0.954, 17.427], [7.055, 2.053, 15.878], [3.052, 3.832, 16.919], [0.461, 1.615, 15.137], [2.063, 5.719, 15.849], [8.263, 7.152, 20.273], [2.465, 1.292, 16.042]]}, "structure_after_r2SCAN": {"cell_angstrom": [10.5, 10.5, 29.0], "elements": "O O O O O O O O O O Si O O Si O Si O Si Si Si O O Si O Si Si O O O O O O O O O Si Si Si Si O O O O Si Si Si Si O O O O O O Si O Si Si Si O Si Si O O O Si O O O O O O O Hf O O Hf O O O Hf Hf O Hf O Hf Hf Hf Hf O Hf O O Hf O O O Hf Hf Hf O O O O O O O O O O O O Hf Hf O Hf Hf O O O Hf O O Hf O O O O O Hf O O O O O O Hf O O Hf O O O O Hf Y O O O Y O O Y O O Y O O Nb O O Nb O O Y O Y", "tags": "0000001010011001100101110011100000010111111100110101001010111010101111111112112222111122112121221122222111122212112212111111212121221221221122221111111111111111111111", "positions_angstrom": [[5.554, 1.892, 6.063], [6.562, 4.452, 5.555], [10.26, 9.547, 7.5], [0.335, 1.472, 8.619], [4.855, 10.169, 7.428], [3.696, 0.195, 5.087], [8.371, 6.037, 12.003], [0.95, 10.071, 5.174], [1.902, 8.914, 12.188], [6.982, 8.707, 7.528], [5.445, 3.518, 6.357], [6.409, 3.369, 16.08], [5.143, 9.268, 13.006], [2.313, 3.588, 5.991], [0.058, 5.784, 7.766], [3.745, 7.096, 9.597], [2.3, 6.196, 11.858], [0.138, 5.9, 6.152], [1.889, 1.726, 8.223], [5.127, 4.28, 16.528], [4.656, 7.613, 8.333], [2.15, 7.14, 9.112], [1.68, 7.414, 12.812], [7.767, 3.6, 9.582], [2.177, 0.62, 5.547], [10.296, 10.442, 8.829], [6.739, 4.064, 11.907], [1.571, 1.116, 11.766], [9.015, 2.616, 11.807], [8.821, 9.131, 5.47], [3.919, 3.954, 5.899], [5.776, 3.847, 7.947], [0.394, 7.495, 5.802], [2.238, 0.575, 7.155], [6.264, 9.827, 5.287], [5.607, 8.33, 11.822], [7.304, 8.705, 5.915], [2.927, 1.829, 11.126], [0.867, 6.068, 9.154], [0.162, 4.682, 12.391], [8.744, 10.388, 9.48], [6.581, 5.84, 9.89], [4.369, 8.07, 10.773], [2.657, 4.91, 10.891], [7.601, 5.665, 5.997], [6.919, 4.729, 8.751], [7.36, 10.337, 10.345], [6.001, 6.765, 12.252], [7.612, 5.646, 7.62], [3.946, 5.538, 10.075], [9.173, 5.46, 5.551], [9.994, 10.102, 12.326], [2.057, 3.175, 7.538], [10.387, 9.056, 5.958], [0.76, 9.806, 9.976], [5.102, 0.3, 5.943], [6.883, 5.651, 11.454], [5.566, 8.991, 8.293], [1.508, 4.705, 9.761], [0.901, 10.084, 11.591], [7.672, 2.841, 11.052], [7.103, 7.134, 5.46], [4.984, 5.267, 15.23], [1.957, 2.213, 5.124], [10.001, 5.976, 11.798], [1.336, 4.87, 5.641], [6.024, 9.811, 9.587], [10.501, 7.262, 12.718], [4.23, 1.045, 11.628], [10.239, 6.466, 10.254], [2.839, 1.69, 9.515], [6.999, 1.345, 10.855], [7.075, 1.146, 19.187], [1.787, 9.759, 19.428], [0.849, 4.287, 18.243], [1.863, 7.073, 21.981], [10.551, 7.046, 17.659], [8.884, 4.778, 18.511], [8.862, 5.707, 23.457], [10.613, 4.408, 23.086], [5.365, 1.824, 21.984], [5.365, 5.704, 23.453], [10.5, 5.851, 19.265], [8.998, 1.803, 19.857], [2.447, 2.926, 18.427], [1.667, 8.496, 17.813], [7.111, 9.657, 23.083], [7.116, 4.411, 23.084], [3.463, 4.341, 19.27], [7.307, 8.432, 19.445], [7.111, 8.184, 21.691], [0.857, 1.737, 17.468], [1.862, 1.822, 21.985], [2.81, 6.562, 17.289], [1.862, 8.513, 23.506], [8.861, 0.455, 23.46], [10.246, 0.048, 16.038], [10.574, 0.568, 19.301], [10.611, 9.658, 23.084], [3.614, 2.934, 21.699], [10.613, 2.934, 21.698], [8.86, 8.514, 23.503], [5.366, 3.264, 23.51], [1.837, 6.859, 19.76], [3.531, 1.183, 17.887], [5.597, 6.875, 19.818], [8.889, 5.278, 16.02], [5.359, 0.455, 23.456], [10.613, 8.184, 21.694], [3.613, 8.185, 21.694], [3.745, 8.79, 18.147], [8.862, 7.072, 21.978], [3.719, 6.218, 19.077], [1.736, 9.702, 16.247], [5.362, 7.072, 21.979], [3.614, 4.408, 23.086], [1.812, 1.777, 19.92], [1.864, 5.703, 23.454], [8.46, 9.947, 19.428], [7.045, 4.981, 19.288], [6.356, 1.59, 13.89], [6.841, 3.163, 18.998], [8.865, 7.259, 16.369], [7.304, 7.992, 17.454], [8.864, 3.265, 23.51], [4.463, 10.403, 15.25], [10.61, 5.655, 21.498], [0.872, 3.951, 15.411], [8.863, 1.822, 21.985], [5.225, 1.478, 19.958], [1.862, 3.262, 23.513], [3.605, 0.406, 21.499], [8.631, 3.066, 14.692], [3.613, 5.657, 21.499], [10.608, 0.406, 21.5], [3.771, -0.004, 19.431], [5.362, 8.512, 23.507], [7.11, 0.406, 21.499], [9.977, 3.632, 16.78], [5.81, 9.752, 19.088], [1.86, 0.454, 23.458], [7.114, 5.656, 21.496], [7.116, 2.935, 21.696], [3.611, 9.66, 23.084], [7.263, 4.984, 14.552], [9.864, 8.616, 15.33], [2.927, 3.442, 11.529], [7.713, 7.164, 14.689], [10.486, 2.724, 13.341], [9.009, 1.774, 16.818], [7.193, 9.074, 11.508], [8.722, 8.788, 13.442], [2.203, 7.136, 14.269], [8.335, 0.098, 14.88], [5.459, 9.336, 16.863], [10.315, 9.681, 17.865], [5.554, 5.23, 17.818], [4.77, 0.719, 13.506], [3.474, 1.928, 13.955], [6.66, 0.769, 17.103], [7.488, 1.678, 15.546], [3.645, 3.569, 16.659], [0.68, 1.15, 14.713], [2.6, 5.424, 15.473], [8.727, 6.944, 19.867], [2.642, 1.158, 15.81]]}, "run_times": ["melt and quench of 2 cells with the learned potential PET-MAD, 64 runs (166 atoms): 2,129 to 5,341 s each on 4 vCPUs (AMD EPYC, Intel Xeon).", "r²SCAN relaxation, 128 runs (166 atoms): 112 to 781 s each on 16 vCPUs (AMD EPYC, Intel Xeon).", "HSE06 single point, 4 runs (166 atoms): 390 to 720 s each on 16 vCPUs (AMD EPYC, Intel Xeon)."]}